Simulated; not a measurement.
{"formula": "CaFe3(CO3)4", "space_group": "R3", "property": "electronic permittivity and Born charges", "method": {"name": "HSE06 perturbation theory, with the ions held, on the structure from r²SCAN+U (U = 2.5 eV on Fe), in its magnetic order and averaged over that order's domains", "program": "dft", "known_error": "In our tests of HSE06 on 15 magnetic insulators, beside four in which it gave no value or didn't finish, the electronic permittivity was typically 6% from the measured one, and no crystal's mean error was much over 10%, except in two compounds of Eu, whose values were 20 and 51% too high."}, "notes": ["The indices and the reflectance, at normal incidence, hold well below the gap and above the vibrations, and the polarisability is by Clausius and Mossotti's relation. A single permittivity is a mean over directions, and the single index and the reflectance follow from the mean electronic permittivity. The principal indices are listed lowest first, and the birefringence is their spread.", "Tensors have x along a and y in the plane of a and b, and a Born tensor is that of the atom at its site's listed position, with a row for each direction of the field. An element's sites are numbered in the structure's order.", "The structure's stability wasn't tested in HSE06.", "The remaining notes are on the crystal's structure and ground state.", "In our tests on oxides, the gap in r²SCAN with a U missed measured ones by 0.5 eV on average, and was about as often too wide as too narrow.", "r²SCAN+U can choose the wrong magnetic order, or give one to a crystal that really has none.", "With a U, an order of the d orbitals can distort a crystal far more than it really does."], "caution": "The crystal's structure or ground state is in some doubt; see the notes after the results.", "structure": {"cell": {"a": 9.598, "c": 7.982}, "sites": [["Ca", "3a", 0, 0, 0], ["Fe", "9b", 0.0066, 0.5422, 0.0175], ["C", "3a", 0, 0, 0.519], ["C", "9b", 0.1264, 0.3337, 0.8533], ["O", "9b", 0.0151, 0.6, 0.5403], ["O", "9b", 0.1288, 0.4531, 0.4991], ["O", "9b", 0.1346, 0.1331, 0.5192], ["O", "9b", 0.1405, 0.4733, 0.8568]], "relaxed_in": "r²SCAN+U (U = 2.5 eV on Fe)", "starting_structure": "a calculated one from the Alexandria database"}, "values": {"electronic_permittivity": 2.99, "refractive_index": 1.73, "principal_refractive_indices": [1.591, 1.795, 1.795], "birefringence": 0.205, "reflectance_below_the_gap": 0.071, "electronic_polarisability_Å3_per_formula_unit": 20.2, "electronic_permittivity_tensor": [[3.22, 0, 0], [0, 3.22, 0], [0, 0, 2.53]], "born_charges_e": [{"site": "Ca", "mean": 2.46, "tensor": [[2.49, -0.01, 0], [0.01, 2.49, 0], [0, 0, 2.39]]}, {"site": "Fe", "mean": 2.48, "tensor": [[2.38, 0.1, 0.13], [-0.01, 2.69, 0.05], [0.06, -0.1, 2.38]]}, {"site": "C1", "mean": 2.58, "tensor": [[3.72, 0.07, 0], [-0.07, 3.72, 0], [0, 0, 0.31]]}, {"site": "C2", "mean": 2.44, "tensor": [[3.47, -0.16, 0.34], [-0.01, 3.32, 0.12], [0.28, 0.38, 0.51]]}, {"site": "O1", "mean": -1.69, "tensor": [[-1.61, 0.65, 0.31], [0.72, -2.52, -0.11], [0.21, -0.04, -0.93]]}, {"site": "O2", "mean": -1.61, "tensor": [[-2.64, 0.14, 0.25], [0.17, -1.22, -0.21], [0.42, -0.24, -0.95]]}, {"site": "O3", "mean": -1.71, "tensor": [[-1.68, -0.84, -0.28], [-0.81, -2.53, 0.11], [-0.18, 0.11, -0.92]]}, {"site": "O4", "mean": -1.6, "tensor": [[-1.52, 0.72, 0.17], [0.58, -2.29, 0.01], [0.24, -0.1, -0.99]]}]}, "ground_state": {"method": "r²SCAN+U", "program": "dft", "energy_above_hull_meV_per_atom": 18, "magnetic_order": "antiferromagnetic"}, "notes_on_the_results": {"notes": ["The remaining notes are on the crystal's structure and ground state.", "The crystal's relaxation began in space group R32 with 20 atoms in the primitive cell, and didn't keep that symmetry."]}, "run_times": {"this_property": ["HSE06 single point (40 atoms, 8 k-points, spin-polarised): 33 min on 16 vCPUs (AMD EPYC).", "HSE06 DFPT permittivity and Born charges with their ground state, with its SCF unconverged (40 atoms, 8 k-points, spin-polarised): 2.1 min on 32 vCPUs (AMD EPYC).", "HSE06 DFPT permittivity and Born charges with their ground state (40 atoms, 8 k-points, spin-polarised): 65 min on 32 vCPUs (AMD EPYC).", "Together these used 45 vCPU-hours."]}}